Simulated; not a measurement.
{"formula": "BaZn2O3", "space_group": "Immm", "property": "Bader charges", "method": {"name": "r²SCAN, with Bader's analysis of the density", "program": "our DFT code", "known_error": "In our tests on over 100 crystals, our DFT code's and VASP's mean charges of an element differed by 0.01 e in the median, and by about 0.3 e at most, in perchlorates, where our DFT code's match a calculation with all the electrons."}, "notes": ["A Bader charge is not an oxidation state: in a salt it's usually smaller, and in an alloy it also counts how the atoms share the space.", "Our own script averages the atoms' charges, and gives any maximum of the density on a bond between two like atoms of a non-metal or metalloid to those atoms.", "The remaining notes are on the crystal's structure and ground state.", "The gap of an oxide of Zn, Cd, In or tetravalent Sn in r²SCAN is often half the real one."], "values": {"mean_charges_e": {"Ba": 1.55, "Zn": 1.26, "O": -1.36}, "mean_basin_volumes_Å3": {"Ba": 21.7, "Zn": 9.6, "O": 12.9}}, "structure": {"cell": {"a": 3.531, "b": 4.31, "c": 10.47}, "sites": [["Ba", "2a", 0, 0, 0], ["Zn", "4i", 0, 0, 0.3111], ["O", "2c", 0.5, 0.5, 0], ["O", "4j", 0.5, 0, 0.2146]], "relaxed_in": "r²SCAN", "starting_structure": "a calculated one from the Alexandria database"}, "ground_state": {"method": "r²SCAN", "program": "our DFT code", "energy_above_hull_meV_per_atom": 23, "magnetic_order": "none"}, "run_times": {"this_property": ["Our DFT code, r²SCAN single point with Bader charges (6 atoms, 480 k-points): 7 s on 4 vCPUs (AMD EPYC)."]}}